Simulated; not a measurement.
{"formula": "CaAg2TiF8", "space_group": "P2/m", "property": "orbital make-up of the electronic states", "method": {"name": "r²SCAN, with Löwdin's projections of the states", "program": "our DFT code", "known_error": "In our tests on 61 crystals, our DFT code and VASP agreed within 0.05 eV on a centre and 1 point on a share nine times in ten, but another choice of orbitals often changes a share by 10 to 60% of itself, and typically moves a centre by 0.1 eV, or by 0.3 for an early metal's d and 0.7 for a metal's p."}, "notes": ["Our DFT code projects the states on free atoms' orbitals, made orthogonal by Löwdin's method, and our own script averages over energy, so counts and shares are approximate.", "A shell's centre is the mean energy of the middle 80% of its filled states, over all its element's atoms, and its marks are the means around their 10% and 90% points. Its count includes its share of the bonds, so a formally empty shell has one too.", "What a shell has below the lowest energy that is counted, as in the 2s bands of N, O and F, is left out, so its count can be short.", "Energies are from the valence-band top, and states are counted down to −12 eV. A shell may have gaps between its marks, so its centre is a mean and needn't be a level. Weight in a distant band can pull a mark far out, and the centre too.", "The shares of the highest filled and the lowest empty state are means over any states that are degenerate with them. Those within 0.3 eV can differ, since a flatter band nearby can outweigh that state.", "The rest of the states lies in shells that aren't named, such as most elements' outer s, or in no orbital, as between the atoms. Most metals' empty p shells aren't projected on, so their neighbours' counts and shares take in part of that weight.", "The empty d shell of Ca is projected on for the shares, and not for the counts.", "The d shell of Ca is wide enough to take in part of the neighbours' states, so its weight in the filled states can be too high.", "The remaining notes are on the crystal's structure and ground state.", "r²SCAN puts Cu's and Ag's filled d levels too high, so such a compound's gap is typically 1 to 2 eV too narrow, and can close."], "values": {"filled_shells": {"Ag 4d": {"electrons_per_atom": 9.9, "centre_eV": -0.97, "lower_mark_eV": -2.6, "upper_mark_eV": -0.3}, "Ti 3d": {"electrons_per_atom": 1.7, "centre_eV": -6.0, "lower_mark_eV": -6.4, "upper_mark_eV": -3.8}, "F 2p": {"electrons_per_atom": 5.6, "centre_eV": -4.47, "lower_mark_eV": -6.1, "upper_mark_eV": -2.8}}, "shares_within_0.3_eV_of_the_valence_band_top_percent": {"Ag 4d": 76, "F 2p": 21, "Ti 3d": 1, "the rest": 1}, "shares_within_0.3_eV_of_the_conduction_band_bottom_percent": {"Ti 3d": 81, "F 2p": 14, "Ag 4d": 1, "the rest": 4}, "shares_of_the_highest_filled_state_percent": {"Ag 4d": 75, "F 2p": 25}, "shares_of_the_lowest_empty_state_percent": {"Ti 3d": 82, "F 2p": 11, "the rest": 6}}, "structure": {"cell": {"a": 4.711, "b": 6.807, "c": 5.661, "beta": 92.89}, "sites": [["Ag", "2i", 0, 0.259, 0], ["Ca", "1g", 0.5, 0, 0.5], ["Ti", "1h", 0.5, 0.5, 0.5], ["F", "2m", 0.1314, 0, 0.2539], ["F", "2n", 0.1768, 0.5, 0.2986], ["F", "4o", 0.3574, 0.2944, 0.6848]], "relaxed_in": "r²SCAN", "starting_structure": "a calculated one from the Alexandria database"}, "ground_state": {"method": "r²SCAN", "program": "our DFT code", "energy_above_hull_meV_per_atom": 81, "magnetic_order": "none"}, "run_times": {"this_property": ["Our DFT code, r²SCAN single point with density of states, 2 runs (12 atoms, 120 k-points, 960-point k-mesh for the density of states): 22 to 24 s each on 16 vCPUs (AMD EPYC).", "Of these, the runs added for the analysis of the shells (methods run: r²SCAN) used 5.9 vCPU-minutes.", "Of these, the runs added for the analysis of the band edges (methods run: r²SCAN) used 6.4 vCPU-minutes.", "A calculation may also rest on runs that weren't added for it."]}}